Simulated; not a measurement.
{"formula": "InP3", "space_group": "R-3m", "property": "surface energy and work function", "of": {"face": "(1 0 -1 1)", "termination": "In, with P at 0.15 Å beneath it as cut"}, "method": {"name": "r²SCAN on a slab", "program": "dft", "known_error": "In our r²SCAN tests, work functions were 0.2 eV too low on average and up to 0.7 (37 faces of 16 crystals), and five elements' mean surface energies within 21% of measurement; compounds' are untested."}, "notes": ["The surface stress is rough: in our test on one face of a metal, it went from 0.8 to 1.9 N/m with the mesh and the thickness.", "The cut breaks 6.7 In–P (2.66 Å) bonds per nm², for the two new faces together.", "The slab is bare and stoichiometric. A learned potential (PET-OMat) chose its cut and starting positions, from which r²SCAN relaxed it. A reconstruction may have been missed, and no other thickness was tried."], "values": {"surface_energy_J_per_m2": 0.48, "work_function_eV": 4.57, "tensile_surface_stress_averaged_over_directions_N_per_m": -0.7, "outer_atoms_move_out_from_slab_middle_A": {"In": -0.39}}, "structure": {"cell": {"a": 7.487, "c": 10.077}, "sites": [["In", "6c", 0, 0, 0.2284], ["P", "18h", 0.1488, 0.8512, 0.553]], "relaxed_in": "r²SCAN", "starting_structure": "a measured one from the Crystallography Open Database", "slab": {"atoms": 24, "thickness_A": 16.4, "surface_cell": {"a": 5.47, "b": 5.47, "gamma": 93.7}}}, "ground_state": {"method": "r²SCAN", "program": "dft", "energy_above_hull_meV_per_atom": 54, "magnetic_order": "none"}, "run_times": {"this_property": ["The learned potential PET-OMat, first guess at the structure, which DFT may not use (8 atoms): 9 s on 4 vCPUs (Intel Xeon).", "The learned potential PET-OMat, screening and relaxations of candidate slabs, 3 runs (at most 112 atoms): from 44 s (1 face) to 4.3 min (13 faces) on 16 vCPUs (AMD EPYC), summing to 6.2 min.", "r²SCAN relaxation in a fixed cell, 4 runs (cell with vacuum): from 15 s (32 atoms, 25 k-points, 5 steps) to 21 s (24 atoms, 35 k-points, 7 steps) on 16 vCPUs (AMD EPYC), summing to 76 s.", "r²SCAN single point, 6 runs: from 12 s (8 atoms, 1,280 k-points) to 25 s (8 atoms, 1,360 k-points) on 16 vCPUs, summing to 2.0 min.", "r²SCAN single point (8 atoms, 1,200 k-points): 29 s on 4 vCPUs (AMD EPYC).", "Together these used 2.6 vCPU-hours.", "These runs were for 4 cuts of its faces together."]}}